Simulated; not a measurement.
{"fragment": "PF", "formula": "PF", "face": "δ-Ni₂Si(100)", "about": "Part of a network of reactions for the thermal atomic layer deposition of Ni2Si on itself. The slab was cut from the crystal at rev-vdW-DF2's lattice (a = 5.016, b = 3.715, c = 7.040 Å), and is 6.9 Å thick, with its lowest 44% of atoms held and Ni outermost. In rev-vdW-DF2 it had the lowest surface energy, by only 1 to 3%, of 57 endings of 9 low-index faces that aren't polar, each in its smallest cell, at chemical potentials midway between those of the film's equilibria with its two neighbouring solids. In rev-vdW-DF2's tests of this slab with Cl, CO and an adatom, a finer k-mesh than the energies' moved an energy of adsorption by up to 0.007 eV (0.5%), a wider cell (where the site was the same) by 0.009 eV (0.7%), and more held layers by 0.07 eV (5.0%), where the percentages are of those energies' mean size. The film is taken to be this form of the crystal, though it may grow in another, or be amorphous.", "method": "Plane-wave PAW DFT. rev-vdW-DF2 made the structures and vibrations, from starts that learned potentials proposed, and r²SCAN+rVV10, optB88-vdW and RPBE are single points on those structures. optB88-vdW is close kin to rev-vdW-DF2, so their agreement shows little, and RPBE has no dispersion, so it binds large fragments too weakly. A star marks what is adsorbed. Each fragment is alone in its cell on a clean face, where a film that grows is crowded and rough. Energies are electronic, with no zero-point energy unless they say so. The slab is Ni48Si24, with its lowest 32 atoms held, in a cell of 1.05 nm² by 22.5 Å, with a dipole correction. Its k-mesh is 2×2 shifted for structures and 3×3 for energies, which are extrapolated from a Gaussian smearing of 0.2 eV. Each energy had a search for lower electronic states. rev-vdW-DF2's also tested for a magnet, and the other methods have spin only where it found one. Free molecules and solids were relaxed in rev-vdW-DF2 too, in cells and meshes of their own, and each method has one cutoff for them and the slab. Atoms count as bonded within 1.22 times the sum of their covalent radii plus 0.1 Å, and hollows of different stacking aren't told apart. Wavenumbers are with the slab held still, so by the reduced mass the stretch of a bond to one of its atoms is too low, by up to about half where that atom is much the lighter.", "search": "The learned potential PET-MAD relaxed 40 starts, which were made by docking it at random sites. It then tried 16 changes to the lowest. Another learned potential relaxed 48 more starts. DFT relaxed 3 of the proposed structures.", "known_errors": ["Against 9 binding energies of H, O and small molecules on Ru, Rh and Ir, derived from measurements, the mean absolute error was 0.33 eV (29% of the mean size) in rev-vdW-DF2, 0.49 (43%) in r²SCAN+rVV10, 0.33 (29%) in optB88-vdW and 0.29 (25%) in RPBE. In rev-vdW-DF2, all of them were too strong. RPBE's error is mostly that of NH₃ and two alkanes, which it binds too weakly or not at all. In rev-vdW-DF2, 7 differences between them of over 0.2 eV (0.61 on average) were 25% off, and 100% had the right sign. So rev-vdW-DF2 missed our pass mark (0.2 eV and 25%, with differences under 50% off and 85% right in sign). Trends between faces are barely tested. No measured case had a halogen, a precursor or a large ligand, or was on Mo or a compound.", "A random 75 early fragments were searched again, about three times as hard and from another seed. In rev-vdW-DF2 that found a state over 0.1 eV lower (3% of a mean formation energy) in 6 of them, by at most 0.8 eV. The larger ones among them had had about 50 to 65 starts on PET-MAD, where later ones have 112."], "first_starts_that_became_something_else_on_PET-MAD": {"F* + P*": 7}, "formation_energy_eV": {"reaction": "HF(g) + PH3(g) → PF* + 2 H2(g)", "rev-vdW-DF2": -1.64, "r²SCAN+rVV10": -1.74, "optB88-vdW": -1.58, "RPBE": -1.04, "range": "0.70 eV, 47% of their mean size (0.16 eV without RPBE)", "signs": "agree"}, "in_rev-vdW-DF2": {"bonded": "P to 3 Ni and 1 Si", "bonds_to_the_slab_Å": {"P2–Ni(s)": [2.15, 2.15, 2.65], "P2–Si(s)": [2.72]}, "own_bonds_Å": {"F1–P2": 1.64}, "bader_charge_e": -0.18, "bader_charges_e": {"F1": -0.79, "P2": 0.62}, "work_function_eV": {"clean": 4.95, "with_it": 5.28}, "d_band_centre_of_the_bonded_atoms_when_clean_eV": -1.52, "largest_move_of_a_slab_atom_Å": 0.35, "wavenumbers_cm-1": "68 140 177 222 331 701", "poses_and_their_eV_above_it_on_the_structures_mesh": [["P to 3 Ni and 1 Si", 0.0], ["P to 4 Ni and 1 Si", 0.07], ["P to 2 Ni and 1 Si", 0.09]], "structure_Å": "F1 0.00 0.00 2.14; P2 0.92 0.97 1.20; Ni(s) 0.46 0.48 -1.37; Si(s) 2.06 2.18 -0.96; Ni(s) 2.42 -0.05 0.04; Ni(s) -0.18 2.42 0.04"}, "run_times": ["a search for a fragment's poses with the learned potential PET-MAD (74 atoms): 119 s on 16 vCPUs (AMD EPYC).", "relaxations with a learned potential, and not DFT (74 atoms): 8 s on one shared H100.", "rev-vdW-DF2 relaxation of a slab, 4 runs (72 to 74 atoms): 23 to 944 s each on 16 vCPUs (AMD EPYC, Intel Xeon).", "rev-vdW-DF2 single point on a slab, with a search for lower electronic states, 4 runs (72 to 74 atoms): 21 to 3,504 s each on 16 vCPUs (AMD EPYC, Intel Xeon).", "r²SCAN+rVV10 single point on a slab, with a search for lower electronic states, 2 runs (72 to 74 atoms): 89 to 170 s each on 16 vCPUs (AMD EPYC, Intel Xeon).", "optB88-vdW single point on a slab, with a search for lower electronic states, 2 runs (72 to 74 atoms): 32 to 55 s each on 16 vCPUs (AMD EPYC).", "RPBE single point on a slab, with a search for lower electronic states, 2 runs (72 to 74 atoms): 26 to 45 s each on 16 vCPUs (AMD EPYC, Intel Xeon).", "rev-vdW-DF2 force constants of an adsorbate by finite differences in the DFT code (74 atoms): 190 s on 16 vCPUs (AMD EPYC)."]}